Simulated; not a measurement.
{"formula": "CaFe4Al8", "space_group": "I4/mmm", "property": "surface energy and work function", "of": {"face": "(1 0 1)", "terminations": ["half a plane of Al, with Al at 0.29 Å and Fe2Al2 at 0.99 Å beneath it as cut", "half a plane of Al, with CaFe2Al2 at 1.19 Å beneath it as cut"]}, "method": {"name": "r²SCAN on a slab", "program": "dft", "known_error": "In our r²SCAN tests on four faces of Fe and Ni, work functions were 0.25 to 1.0 eV too low, and Fe's mean surface energy matched measurement; other magnets' are untested."}, "notes": ["The slab was started in the crystal's magnetic order, and no other was tried at the face.", "The surface stress is rough: in our test on one face of a metal, it went from 0.8 to 1.9 N/m with the mesh and the thickness.", "The moments are sizes, for each element's outermost atoms, however deep those lie. Each is within a sphere whose radius is about 0.4 of its atom's shortest bond, so a change in that bond at the face changes the value by that alone.", "The cut leaves half of one plane on each side, and a face that ends in a whole plane can have very different values.", "The cut breaks 22.6 Al–Al (2.70 to 3.21 Å), 18.1 Fe–Al (2.53 to 2.64 Å), 11.3 Ca–Al (2.97 to 3.20 Å), 4.5 Ca–Fe (3.34 Å) and 4.5 Fe–Fe (2.52 Å) bonds per nm², for the two new faces together.", "The slab's two sides differ, so its energy and stress are their means, and any pair of numbers is in the order of the terminations.", "The slab is bare and stoichiometric. A learned potential (PET-OMat) chose its cut and starting positions, from which r²SCAN relaxed it, with its middle held. A reconstruction may have been missed, and no other thickness was tried.", "The remaining notes are on the crystal's structure and ground state.", "r²SCAN can give a metal moments that are too large, or that the real one lacks, and can choose the wrong order."], "structure": {"cell": {"a": 8.757, "c": 5.032}, "sites": [["Ca", "2a", 0, 0, 0], ["Fe", "8f", 0.25, 0.25, 0.25], ["Al", "8i", 0.3392, 0, 0], ["Al", "8j", 0.2735, 0.5, 0]], "relaxed_in": "r²SCAN", "starting_structure": "a calculated one from the Materials Project", "slab": {"atoms": 78, "thickness_A": 13.1, "surface_cell": {"a": 6.68, "b": 13.37, "gamma": 98.1}}}, "values": {"mean_surface_energy_J_per_m2": 1.69, "work_function_eV": [4.28, 3.73], "mean_tensile_surface_stress_averaged_over_directions_N_per_m": 0.4, "outer_atoms_move_out_from_slab_middle_A": [{"Al": -0.17}, {"Al": -0.1}], "moment_within_spheres_of_topmost_atoms_μB": [{"Fe": 2.43}, {"Fe": 2.56}], "their_moment_within_spheres_in_the_crystal_μB": [{"Fe": 2.13}, {"Fe": 2.13}]}, "ground_state": {"method": "r²SCAN", "program": "dft", "energy_above_hull_meV_per_atom": 0, "magnetic_order": "ferromagnetic"}, "notes_on_the_results": {"notes": ["Another cut of this face gives 1.7 J/m², as the mean of its two sides."]}, "run_times": {"this_property": ["The learned potential PET-OMat, first guess at the structure, which DFT may not use (13 atoms): 9 s on 4 vCPUs (AMD EPYC).", "The learned potential PET-OMat, screening and relaxations of candidate slabs, 3 runs (at most 96 atoms): from 82 s (1 face) to 4.7 min (12 faces) on 16 vCPUs (AMD EPYC), summing to 7.9 min.", "r²SCAN relaxation in a fixed cell, 5 runs (spin-polarised, cell with vacuum, 5 steps): from 62 s (26 atoms, 64 k-points) to 6.8 min (78 atoms, 18 k-points) on 16 vCPUs (AMD EPYC), summing to 15 min.", "r²SCAN single point, 10 runs (spin-polarised): from 22 s (13 atoms, 11×11×11 k-mesh) to 10 min (78 atoms, 45 k-points, cell with vacuum) on 16 vCPUs (AMD EPYC), summing to 26 min.", "Together these used 13 vCPU-hours.", "These runs were for 5 cuts of its faces together."]}}